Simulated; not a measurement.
{"formula": "YbCu2", "space_group": "Imma", "property": "orbital make-up of the electronic states", "method": {"name": "r²SCAN, with Löwdin's projections of the states", "program": "our DFT code", "known_error": "In our tests on 61 crystals, our DFT code and VASP agreed within 0.05 eV on a centre and 1 point on a share nine times in ten, but another choice of orbitals often changes a share by 10 to 60% of itself, and typically moves a centre by 0.1 eV, or by 0.3 for an early metal's d and 0.7 for a metal's p."}, "notes": ["Our DFT code projects the states on free atoms' orbitals, made orthogonal by Löwdin's method, and our own script averages over energy, so counts and shares are approximate.", "A shell's centre is the mean energy of the middle 80% of its filled states, over all its element's atoms, and its marks are the means around their 10% and 90% points. Its count includes its share of the bonds, so a formally empty shell has one too.", "Energies are from the Fermi level, and states are counted down to −12 eV, or −17 for Yb 5d. A shell may have gaps between its marks, so its centre is a mean and needn't be a level. Weight in a distant band can pull a mark far out, and the centre too.", "Densities of states are of both spins, and are converged to about 5%, except beside narrow peaks and in dips. Those at the Fermi level are averaged over about 0.1 eV, so beside a steep edge they take in its tail.", "The rest of the states lies in shells that aren't named, such as most elements' outer s, or in no orbital, as between the atoms. Most metals' empty p shells aren't projected on, so their neighbours' counts and shares take in part of that weight.", "The d shell of Yb is wide enough to take in part of the neighbours' states, so its weight in the filled states and at the Fermi level can be too high.", "These states are calculated without spin–orbit coupling, which would split Yb 4f.", "The remaining notes are on the crystal's structure and ground state.", "r²SCAN binds trivalent Yb too weakly, by about 0.6 eV for each Yb atom beyond its usual error, and divalent YbCl₂ by 0.4, in our tests against measurement. It also puts Yb's filled 4f levels too high, which narrows the gap of a compound of divalent Yb or closes it."], "caution": "The crystal's structure or ground state is in some doubt; see the notes after the results.", "structure": {"cell": {"a": 4.231, "b": 6.793, "c": 7.244}, "sites": [["Yb", "4e", 0, 0.25, 0.0478], ["Cu", "8h", 0, 0.0585, 0.663]], "relaxed_in": "r²SCAN", "starting_structure": "a measured one from the Crystallography Open Database"}, "values": {"filled_shells": {"Yb 5d": {"electrons_per_atom": 2.1, "centre_eV": -2.85, "lower_mark_eV": -5.2, "upper_mark_eV": -0.5}, "Yb 4f": {"electrons_per_atom": 13.7, "centre_eV": -0.35, "lower_mark_eV": -0.4, "upper_mark_eV": -0.3}, "Cu 3d": {"electrons_per_atom": 9.7, "centre_eV": -3.15, "lower_mark_eV": -4.0, "upper_mark_eV": -2.2}}, "states_at_the_fermi_level_per_eV_per_atom": 0.57, "mean_states_per_eV_per_atom_in_ranges_from_the_fermi_level": {"−1.5 to 0 eV": 3.39, "−0.3 to 0 eV": 3.17, "0 to 0.3 eV": 0.55, "0 to 1.5 eV": 0.59}, "shares_at_the_fermi_level_percent": {"Yb 4f": 43, "Yb 5d": 27, "Cu 3d": 7, "the rest": 23}, "states_at_the_fermi_level_per_eV_per_atom_of_its_element": {"Yb 5d": 0.46, "Yb 4f": 0.74, "Cu 3d": 0.058}}, "ground_state": {"method": "r²SCAN", "program": "our DFT code", "energy_above_hull_meV_per_atom": 0, "magnetic_order": "none"}, "notes_on_the_results": {"notes": ["Within 1.5 eV of the Fermi level the density of states, per eV and atom and averaged over about 0.1 eV, is highest (20.46) at −0.35 eV. It stays above half of that from −0.42 to −0.23 eV. Within 1.5 eV of the Fermi level it is lowest (0.38) at the lower end of that range.", "The remaining notes are on the crystal's structure and ground state.", "Learned potentials relaxed some other structures of this formula and put them higher, and DFT didn't calculate them, so one may still be lower.", "Spin–orbit coupling takes the ground state's density of states at the Fermi level from 0.57 to 1.22 per eV per atom. So large a change may come from a sharp peak, and is then unreliable."]}, "run_times": {"this_property": ["Our DFT code, r²SCAN single point with density of states (6 atoms, 10×10×10 k-mesh, 18×18×18 k-mesh for the density of states): 38 s on 16 vCPUs (AMD EPYC)."]}}